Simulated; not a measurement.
{"formula": "Cr3Si", "space_group": "Pm-3n", "property": "phonon-limited electrical resistivity", "method": {"name": "An attempt at harmonic phonons and their coupling to each spin's electrons by linear response in PBEsol, without spin–orbit coupling", "program": "dft", "known_error": "It leaves out magnons and disorder of the spins, and in our tests it gave 0.24 to 0.79 times the measured resistivities of seven magnets that are ordered at 300 K, and Fe's current a polarisation of 21%, against 77% measured in a film (arXiv:2412.20531)."}, "notes": ["It's in PBEsol since the DFT code's linear response in r²SCAN doesn't take magnets.", "The remaining notes are on the crystal's structure and ground state.", "r²SCAN can give a metal moments that are too large, or that the real one lacks, and can choose the wrong order."], "caution": "The crystal's structure or ground state is in some doubt; see the notes after the results.", "values": {"resistivity_300K_microohm_cm": null}, "structure": {"cell": {"a": 4.509}, "sites": [["Cr", "6c", 0.25, 0, 0.5], ["Si", "2a", 0, 0, 0]], "relaxed_in": "r²SCAN", "starting_structure": "a measured one from the Crystallography Open Database"}, "ground_state": {"method": "r²SCAN", "program": "dft", "energy_above_hull_meV_per_atom": 0, "magnetic_order": "antiferromagnetic"}, "notes_on_the_results": {"notes": ["No value is given. PBEsol loses its moments, so the response would be of another state than the ground state's. Either state may be the real one.", "The remaining notes are on the crystal's structure and ground state.", "Learned potentials relaxed some other structures of this formula and put them higher, and DFT didn't calculate them, so one may still be lower.", "In its magnetic order, a distortion strains the crystal by up to 0.4%, which is averaged out in the structure that is given."]}, "run_times": {"this_property": ["PBEsol single point, 3 runs (8 atoms): from 7 s (11×11×11 k-mesh) to 31 s (11×11×11 k-mesh, spin-polarised) on 4 vCPUs (AMD EPYC), summing to 46 s.", "PBEsol relaxation (8 atoms, 500 k-points, 6 steps): 11 s on 4 vCPUs (AMD EPYC).", "Together these used 3.8 vCPU-minutes."]}}